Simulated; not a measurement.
{"step": "CHOH* → COH* + H*", "face": "Ni₂Al₃(10-11)", "about": "Part of a network of reactions for the thermal atomic layer deposition of Ni2Al3 on itself. The slab was cut from the crystal at rev-vdW-DF2's lattice (a = 4.023, c = 4.895 Å), and is 8.5 Å thick, with its lowest 56% of atoms held and Al outermost. In rev-vdW-DF2 it had the lowest surface energy of 27 endings of 9 low-index faces that aren't polar, each in its smallest cell, at chemical potentials midway between those of the film's equilibria with its two neighbouring solids. In rev-vdW-DF2's tests of this slab with Cl, CO and an adatom, a finer k-mesh than the energies' moved an energy of adsorption by up to 0.01 eV (0.9%), a wider cell (where the site was the same) by 0.01 eV (0.9%), and more held layers by 0.04 eV (2.9%), where the percentages are of those energies' mean size.", "method": "Plane-wave PAW DFT in our DFT code. rev-vdW-DF2 made the structures and vibrations, from starts that learned potentials proposed, and r²SCAN+rVV10, optB88-vdW and RPBE are single points on those structures. optB88-vdW is close kin to rev-vdW-DF2, so their agreement shows little, and RPBE has no dispersion, so it binds large fragments too weakly. A star marks what is adsorbed. Each fragment is alone in its cell on a clean face, where a film that grows is crowded and rough. Energies are electronic, with no zero-point energy unless they say so. The slab is Al60Ni30, with its lowest 50 atoms held, in a cell of 1.21 nm² by 25 Å, with a dipole correction. Its k-mesh is 2×2 shifted for structures and 3×3 for energies, which are extrapolated from a Gaussian smearing of 0.2 eV. Each energy had a search for lower electronic states. rev-vdW-DF2's also tested for a magnet, and the other methods have spin only where it found one. Wavenumbers are with the slab held still, so by the reduced mass the stretch of a bond to one of its atoms is too low, by up to about half where that atom is much the lighter. Reactants and products are each at their lowest found, and apart, from runs that aren't among those timed here. Atoms count as bonded within 1.22 times the sum of their covalent radii plus 0.1 Å, and hollows of different stacking aren't told apart.", "search": "The learned potential PET-MAD began 18 scans and 40 guesses with the bonds half made, and refined the lowest, which it also tried at 24 other places. Another learned potential climbed from 32 copies of the lowest tops. DFT tried 4 of the lowest paths, and a lower one may exist. Moves between sites and conformers are taken to be faster than the step. One calculator jumped between all these structures, which is the likely cause of any warning on its trajectory's energy.", "known_errors": ["Against 15 barriers of small molecules on Ru, Rh, Ir and NiAl, derived from measurements (three are those of functionals that match molecular beams, one of them RPBE), the mean absolute error was 0.41 eV (46% of the mean size) in rev-vdW-DF2, 0.50 (55%) in r²SCAN+rVV10, 0.35 (39%) in optB88-vdW and 0.16 (18%) in RPBE. On average rev-vdW-DF2 put the 7 from the gas 0.56 eV (77%) too low, the 5 splittings on the surface 0.29 eV (31%) too low and the 3 recombinations 0.28 eV (22%) too high. In rev-vdW-DF2, 29 differences between them of over 0.2 eV (0.87 on average) were 58% off, and 86% had the right sign. So rev-vdW-DF2 missed our pass mark (0.2 eV and 25%, with differences under 50% off and 85% right in sign). RPBE met it. Trends between faces are barely tested. No measured case had a halogen, a precursor or a large ligand, or was on Mo or a silicide.", "A random 162 steps were searched again on PET-MAD alone, about three times as hard and from another seed. In rev-vdW-DF2 its top was over 0.1 eV lower (about 14% of a typical barrier) in 24, and that much higher in 11. Only 10 of the lower ones were converged saddles that lead to the products, and those were at most 0.5 eV lower.", "As a test of the program alone, VASP made r²SCAN+rVV10 single points on the same structures for 1099 steps of smaller fragments without spin. Its barriers differed from our DFT code's by a mean 0.004 eV (0.6% of their mean size), and by at most 0.03."], "outcome": "The top is a saddle that was converged on DFT's forces, with a negative curvature along its mode. DFT relaxations from its two sides gave the structures before and after it. Those could stop at 0.05 eV/Å, so either may be a shelf and no true minimum.", "top_above_the_reactants_eV": {"rev-vdW-DF2": 1.5, "r²SCAN+rVV10": 1.58, "optB88-vdW": 1.54, "RPBE": 1.43, "range": "0.15 eV, 10% of their mean size (0.08 eV without RPBE)"}, "reaction_energy_eV": {"rev-vdW-DF2": 0.08, "r²SCAN+rVV10": -0.01, "optB88-vdW": 0.07, "RPBE": 0.08, "range": "0.09 eV, of values near zero (0.09 eV without RPBE)", "signs": "too near zero to tell"}, "rates": {"about": "By transition-state theory, at kT/h over the highest in free energy of the top and the two sides, with no tunnelling, diffusion or count of equivalent paths. Where two fragments meet, a constant is per site, and is to be multiplied by both coverages. The adsorbate's atoms vibrate harmonically on a rigid slab, with imaginary modes and those under 50 cm⁻¹ raised to that, which understates the entropy of what is loosely bound.", "°C": [200, 300, 400], "forward": {"rev-vdW-DF2_zero_point_change_to_the_top_eV": -0.16, "rev-vdW-DF2_prefactor_over_the_top_at_300_°C_per_s": "2.4e+13", "log10_rate_constant_per_s": {"rev-vdW-DF2": [-0.9, 1.6, 3.5], "r²SCAN+rVV10": [-1.8, 1.0, 2.9], "optB88-vdW": [-1.3, 1.3, 3.2], "RPBE": [-0.2, 2.3, 4.0], "range": [1.6, 1.3, 1.1], "range_without_RPBE": [0.9, 0.6, 0.6]}}, "backward": {"rev-vdW-DF2_zero_point_change_to_the_top_eV": -0.01, "rev-vdW-DF2_prefactor_over_the_top_at_300_°C_per_s": "2.9e+12", "log10_rate_constant_per_s": {"rev-vdW-DF2": [-2.5, 0.1, 1.9], "r²SCAN+rVV10": [-4.3, -1.4, 0.7], "optB88-vdW": [-3.1, -0.4, 1.5], "RPBE": [-1.8, 0.7, 2.4], "range": [2.5, 2.1, 1.7], "range_without_RPBE": [1.8, 1.5, 1.2]}}}, "in_rev-vdW-DF2": {"apart": {"CHOH*": "C to 2 Al; O to 1 Al", "COH*": "C to 4 Al", "H*": "H to 1 Al"}, "along_the_path": {"before": {"eV_against_the_top_on_the_structures_mesh": -0.96, "parting_C1–H2_Å": 1.11, "bonded": "C to 2 Al"}, "top": {"eV_against_the_top_on_the_structures_mesh": 0.0, "parting_C1–H2_Å": 1.81, "bonded": "C to 2 Al; H to 1 Al"}, "after": {"eV_against_the_top_on_the_structures_mesh": -1.47, "parting_C1–H2_Å": 4.28, "bonded": "C to 4 Al; H to 1 Al"}}, "at_the_top": {"bonds_to_the_slab_Å": {"C1–Al(s)": [1.99, 2.05], "H2–Al(s)": [1.76]}, "own_bonds_Å": {"C1–O3": 1.34, "O3–H4": 0.98}, "bader_charge_e": -1.65, "bader_charges_e": {"C1": -0.59, "H2": -0.54, "O3": -1.08, "H4": 0.55}, "work_function_eV": {"clean": 3.87, "with_it": 3.78}, "largest_move_of_a_slab_atom_Å": 0.51, "wavenumbers_cm-1": "790i 106 155 321 396 469 518 572 1138 1244 1270 3545", "structure_Å": "C1 0.00 0.00 1.57; H2 -0.06 -1.81 1.58; O3 -0.19 0.34 2.86; H4 0.67 0.49 3.30; Al(s) 1.41 0.38 0.13; Al(s) -1.29 -0.12 0.06; Al(s) -0.50 -2.85 0.23"}}, "run_times": ["a search for a fragment's poses with the learned potential PET-MAD (94 atoms): 197 s on 16 vCPUs (AMD EPYC).", "a search for a step's saddles with the learned potential PET-MAD (94 atoms): 1,339 s on 16 vCPUs (Intel Xeon).", "rev-vdW-DF2 search for a saddle and its ends in our DFT code, with the learned potential PET-MAD choosing the steps, 2 runs (94 atoms): 901 to 1,434 s each on 16 vCPUs (AMD EPYC, Intel Xeon).", "rev-vdW-DF2 relaxation of a slab in our DFT code (90 atoms): 31 s on 16 vCPUs (AMD EPYC).", "rev-vdW-DF2 single point on a slab in our DFT code, with a search for lower electronic states, 3 runs (90 to 94 atoms): 43 to 650 s each on 16 vCPUs (AMD EPYC, Intel Xeon).", "r²SCAN+rVV10 single point on a slab in our DFT code, with a search for lower electronic states, 2 runs (90 to 94 atoms): 135 to 155 s each on 16 vCPUs (AMD EPYC).", "optB88-vdW single point on a slab in our DFT code, with a search for lower electronic states, 2 runs (90 to 94 atoms): 32 to 116 s each on 16 vCPUs (AMD EPYC, Intel Xeon).", "RPBE single point on a slab in our DFT code, with a search for lower electronic states, 2 runs (90 to 94 atoms): 29 to 42 s each on 16 vCPUs (AMD EPYC).", "searches for saddles and their ends with a learned potential, and not DFT (94 atoms): 31 s on one shared H100.", "rev-vdW-DF2 force constants of an adsorbate by finite differences in our DFT code (94 atoms): 331 s on 16 vCPUs (AMD EPYC)."]}